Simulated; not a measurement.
{"formula": "HgCl2", "space_group": "Pnma", "property": "the gap and the moments in HISS, a hybrid with two range separations", "method": {"name": "a middle-range hybrid, starting from the crystal as relaxed in r²SCAN+rVV10", "program": "dft", "run_in": "HISS", "in_general": "HISS has exact exchange only at middle range (Lucero et al., 2012). Spin–orbit coupling and zero-point motion are left out. Allowing for those, in our tests it usually beat HSE06 in main-group semiconductors above 1.5 eV (tetrahedral ones mostly within 0.3), copper and silver halides, and wide-gap ionic crystals, though there it stays too narrow. Narrower gaps were too wide, and transition-metal oxides' by up to 3 eV. The DFT code gives the levels and the moments, and our own scripts find the band edges among them.", "caveats": ["The authors of HISS fitted its three parameters partly to the band gaps of a small set of solids, and this crystal may have been among them."]}, "notes": ["The DFT code calculated the crystal as relaxed in r²SCAN+rVV10, with no atom moved, in HISS, which has exact exchange only at middle range, on PBE: at most 36%, where two electrons are 0.8 Å apart, and none where they meet or are far apart."], "structure": {"cell": {"a": 12.642, "b": 5.863, "c": 4.269}, "sites": [["Hg", "4c", 0.1249, 0.25, 0.0462], ["Cl", "4c", 0.2676, 0.25, 0.3831], ["Cl", "4c", 0.4833, 0.25, 0.7941]], "relaxed_in": "r²SCAN+rVV10", "starting_structure": "a measured one from the Crystallography Open Database"}, "values": {"band_gap_by_HISS_in_eV": 4.84, "excess_of_the_least_direct_gap_over_the_band_gap_by_HISS_in_eV": 0}, "notes_on_the_results": {"notes": ["Band gap (HISS): 4.84 eV, direct, at Γ. r²SCAN+rVV10's own gap is 3.16 eV, and direct."]}, "run_times": {"this_calculation": ["HISS single point with band energies (12 atoms, 30 k-points, bands at 8 k-points): 2.0 min on 16 vCPUs (Intel Xeon)."]}}